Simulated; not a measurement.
{"formula": "Mg3RhSn", "space_group": "Cmcm", "property": "electric field gradients and quadrupole couplings", "method": {"name": "r²SCAN", "program": "dft", "known_error": "In our tests on 74 crystals, 83 quadrupole couplings of various elements lay typically 10% from the measured ones, and within 25% four times in five, though small ones can be far off."}, "notes": ["The gradients are for atoms at rest. Vzz is the tensor's principal value of largest size. A coupling is the size of eQVzz/h, for the isotope's tabulated quadrupole moment Q (Stone, IAEA, INDC(NDS)-0833, 2021). A site's number counts its element's sites in the structure's order.", "Spin–orbit coupling is left out, which can move the gradients at and beside Sn. In our tests it moved some heavy elements' by next to nothing, and Bi's in Bi₂Se₃ by over half."], "caution": "Some of these results are doubtful; see the notes after them.", "structure": {"cell": {"a": 4.456, "b": 9.902, "c": 8.832}, "sites": [["Mg", "4c", 0, 0.4175, 0.25], ["Mg", "8f", 0, 0.2999, 0.5882], ["Rh", "4c", 0, 0.1429, 0.25], ["Sn", "4a", 0, 0, 0]], "relaxed_in": "r²SCAN", "starting_structure": "a calculated one from the Alexandria database"}, "values": {"sites": {"Mg1": {"Vzz_1e21_V_per_m2": -1.86, "asymmetry": 0.04, "Vzz_axis": "along b (towards a neighbouring Rh)", "isotope": "25Mg", "quadrupole_coupling_size_MHz": 8.95, "highest_NQR_line_MHz": 2.68}, "Mg2": {"Vzz_1e21_V_per_m2": 1.65, "asymmetry": 0.54, "Vzz_axis": "at 89° to its shortest bond (to Rh)", "isotope": "25Mg", "quadrupole_coupling_size_MHz": 7.92, "highest_NQR_line_MHz": 2.26}, "Rh": {"Vzz_1e21_V_per_m2": -2.1, "asymmetry": 0.57}, "Sn": {"Vzz_1e21_V_per_m2": -18.9, "asymmetry": 0.33}}}, "ground_state": {"method": "r²SCAN", "program": "dft", "energy_above_hull_meV_per_atom": 2, "magnetic_order": "none"}, "notes_on_the_results": {"notes": ["At Rh and Sn, a coarser mesh of k-points may change the gradient by up to a quarter, or by 0.04 × 10²¹ V/m² where it is small."]}, "run_times": {"this_property": ["r²SCAN single point with electric field gradients, 2 runs (10 atoms): 16 s (1,024 k-points) and 30 s (2,160 k-points) on 16 vCPUs."]}}